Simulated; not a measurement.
{"property": "XPS core-level shifts at a defect", "host": "α-quartz SiO₂", "formula": "SiO2", "space_group": "P3_221", "defect": "Zn on a site of Si", "symbol": "Zn_Si(-2)", "charge": -2, "series": ["Core-level shifts of the host's atoms around a guest on a site of Si in α-quartz SiO₂"], "method": "Every value is calculated by DFT, and not measured, in the plane-wave PAW program VASP 6.6.1. The cell has 144 sites, on a lattice from r²SCAN in our DFT code, with one mean-value k-point, a cutoff of 410 eV, a finer grid for the density than usual and the PAW files O, Si_GW and Zn. The start is the lowest state of this charge in an earlier search of many sites, shapes and spins, in r²SCAN and HSE06. Its relaxation is in the meta-GGA r²SCAN, as a closed shell. That state's bonds, charges and core levels are used to choose at most three atoms, within 5.5 Å of the defect. On that structure, r²SCAN, the screened hybrid HSE06 and the GGA PBEsol give each one's binding energy as the difference of two total energies (ΔSCF), without and with a whole core hole. Its electron leaves the cell, the valence electrons relax, and the atoms and the other core electrons are held. The hole has no spin, and there is no spin–orbit coupling. Such an energy holds a constant of the PAW file, so only its shift is given, from a reference in the same supercell. Our own code aligns each cell with the perfect one by its far atoms' core levels, and takes out the potential of a charged defect's images, as Kumagai and Oba's point charges (Phys. Rev. B 89, 195205) in the crystal's calculated static permittivity. Bader charges are from critic2, with the smooth valence density summed in the whole density's basins, so they can differ from all-electron ones. The warm-ups start from neutral atoms' density, which in a charged cell draws a harmless warning from VASP's mixer (BRMIX).", "definitions": "A positive shift is to a higher binding energy. It's that between two peaks of one sample, with one Fermi level, in the limit of few defects. A defect that moves the Fermi level also moves all the peaks together, which isn't counted. A charged defect's own potential is counted, with no screening by free carriers or by a nearby defect of the other sign. The initial-state part is from the Kohn–Sham core level in the ground state, and the screening part is the rest, which is negative where the electrons screen the hole better than at the reference. The final state is the one that an SCF with a closed shell reached, and there are no satellites, widths or intensities. Few atoms lie beside a dilute defect, so a shift doesn't show that its peak could be seen. A small v is a vacancy.", "lab_check": "This method missed its lab check, whose mark was a mean miss of 25%. On 36 shifts of a host's atom with one or two known bonds changed, r²SCAN's mean miss was 0.63 eV, or 56% of the measured shifts' mean size (59% in HSE06 and 52% in PBEsol). Of the 34 that were measured at 0.3 eV or more, it gave 33 the right sign and 1 almost no shift, but it gave the smaller shift of Si–H in silicon the wrong sign. All are lines of O, C, Si, Ge or As, so no metal's line was checked, and none was measured at a lone defect in a bulk crystal. They are of the same bond at a surface, at an interface or in a film, where its strain, screening and charge differ. Our shift was too large in 13 of the 14 where our defect was charged (mostly O–H), and too small in 15 of the 22 where it was neutral. On 6 shifts between two forms of a guest, mostly in heavily doped or implanted samples, r²SCAN's mean miss was 2.55 eV (89%), with every sign right. Most of that miss is from two shifts in SiO₂ between forms of opposite charge, which it made about 2.5 times too large.", "known_error": "In our tests in r²SCAN, a cell about twice as large moved 35 shifts at 16 charged defects by a mean 0.02 eV (1.5% of their mean size) and at most 0.08, and 12 shifts at 6 neutral ones by a mean 0.04 eV (6%) and at most 0.15, at a deep defect in silicon. A cutoff of 600 eV with harder PAW files for the light elements moved 20 shifts by a mean 0.01 eV (0.7%). Like atoms' core levels in the perfect cells differ by up to 0.04 eV, and mostly by under 0.01, so a shift of under 0.1 eV means little. Searching 47 defects again, with three times the random moves, found a state that was over 0.1 eV lower at 5 of their 154 stable charges (3%), all in oxides.", "notes": ["Zn's own line isn't given, as this defect is the reference for Zn's other forms in this crystal.", "In our tests on a few gas molecules, the frozen core of this PAW file for Si made Si 2p shifts about 10% larger than all-electron ΔSCF's in PySCF with bonds to F or Cl, and about 20% with bonds to O."], "lines": [{"line": "O 1s", "atom": "O5", "which": "the O whose bonds the defect changes most, or one of several such, which is on or near a site of its own, 1.9 Å from the nearest part of the defect", "neighbours_in_r²SCAN": "1 Si at 1.56 Å and 1 Zn at 1.92 Å", "Bader_charge_in_r²SCAN_e": -1.52, "against": "the line of O in the perfect crystal", "shift_eV": {"r²SCAN": -4.27, "HSE06": -4.31, "PBEsol": -4.13}, "agreement_between_methods": "The three methods agree on the sign. They span 0.18 eV, or 4% of their mean size.", "parts_in_r²SCAN_eV": {"initial_state": -3.77, "screening": -0.5}, "alignment_and_images_included_in_r²SCAN_eV": -1.48, "reference_sites_in_r²SCAN": [{"neighbours": "2 Si at 1.61 to 1.62 Å", "Bader_charge_e": -1.63}]}, {"line": "Si 2p", "atom": "Si8", "which": "of the Si at and around the defect, the one with the largest initial-state shift, which is on or near a site of its own, 3.1 Å from the nearest part of the defect", "neighbours_in_r²SCAN": "4 O at 1.56 to 1.65 Å", "Bader_charge_in_r²SCAN_e": 3.23, "against": "the line of Si in the perfect crystal", "shift_eV": {"r²SCAN": -2.62, "HSE06": -2.63, "PBEsol": -2.57}, "agreement_between_methods": "The three methods agree on the sign. They span 0.06 eV, or 2% of their mean size.", "parts_in_r²SCAN_eV": {"initial_state": -2.54, "screening": -0.08}, "alignment_and_images_included_in_r²SCAN_eV": -1.44, "reference_sites_in_r²SCAN": [{"neighbours": "4 O at 1.61 to 1.62 Å", "Bader_charge_e": 3.26}]}], "structure_in_r²SCAN": {"shape": "One Zn lies on a 4-fold site of Si, with 4 O at 1.91 to 1.92 Å.", "largest_force_eV_per_Å": 0.03, "triplet_above_the_closed_shell_at_this_structure_and_k_point_eV": 5.53, "nearest_and_most_shifted_atoms": {"columns": "atom, x, y and z (Å from the defect's middle), Bader charge (e), and initial-state shift (eV; O 1s and Si 2p) from its own site in the perfect crystal, or for one of the defect's own atoms from its reference", "rows": ["Zn1 0.000 0.000 0.000 +1.36 –", "O2 -0.709 1.687 -0.534 -1.52 -3.72", "O3 1.814 0.274 0.521 -1.52 -3.72", "O4 -0.139 -1.234 -1.462 -1.52 -3.77", "O5 -0.991 -0.755 1.460 -1.52 -3.77", "Si6 2.510 -0.360 1.764 +3.23 -2.51", "Si7 -1.598 1.985 -1.779 +3.23 -2.51", "Si8 -2.465 -0.443 1.858 +3.23 -2.54", "Si9 0.858 -2.367 -1.843 +3.23 -2.53", "O10 1.883 -1.746 2.369 -1.63 -1.75", "O11 -3.466 0.074 0.659 -1.63 -1.76", "O12 -0.650 2.486 2.422 -1.63 -1.49", "O13 1.824 -2.956 -0.645 -1.63 -1.75", "O14 -2.505 0.768 -2.394 -1.63 -1.72", "O15 2.537 0.639 -2.471 -1.63 -1.46", "O16 1.372 3.593 1.156 -1.63 -1.35"]}, "primitive_cell_Å": ["4.9192 0.0000 0.0000", "-2.4596 4.2602 0.0000", "0.0000 0.0000 5.4160"], "supercell_matrix": [[-2, 1, 0], [-2, -3, 0], [2, 1, 2]], "nearest_image_Å": 13}, "run_times": ["r²SCAN relaxation in VASP, with core levels and a triplet's single point (144 atoms): 1,306 s on 16 vCPUs (Intel Xeon).", "r²SCAN relaxation of the perfect cell in VASP, with core levels (144 atoms): 308 s on 16 vCPUs (AMD EPYC).", "r²SCAN single point in VASP, and its Bader charges in critic2, 2 runs (144 atoms): 311 to 444 s each on 16 vCPUs (AMD EPYC).", "r²SCAN single points without a core hole and with each, in VASP, from a semilocal warm-up, 3 runs (144 atoms): 460 to 651 s each on 16 vCPUs (AMD EPYC).", "HSE06 single point without a core hole, in VASP, from a semilocal warm-up, 2 runs (144 atoms): 655 to 749 s each on 16 vCPUs (AMD EPYC, Intel Xeon).", "HSE06 single point with a core hole, in VASP, from a semilocal warm-up, 4 runs (144 atoms): 442 to 1,145 s each on 16 vCPUs (AMD EPYC, Intel Xeon).", "PBEsol single points without a core hole and with each, in VASP, from a semilocal warm-up, 3 runs (144 atoms): 142 to 394 s each on 16 vCPUs (AMD EPYC).", "PBEsol single point without a core hole, in VASP, from a semilocal warm-up (144 atoms): 79 s on 16 vCPUs (Intel Xeon)."]}